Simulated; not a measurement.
{"formula": "CaMg4Si3", "space_group": "P4/mmm", "property": "relaxed structure and formation energy", "method": {"name": "r²SCAN", "program": "dft", "known_error": "On alloys and other crystals with few anions or none in our tests, it missed measured formation enthalpies by 0.05 eV per atom and volumes by 1.5% on average. Its competing phases and elements may have used any of our builds. Put on one zero, their energies agreed within 0.13 meV per atom in nine of ten, but about one magnetic run in fifty ended in another state."}, "notes": ["A learned potential took the relaxation's first steps, and DFT finished it. No distortion of lower symmetry was looked for, except any that an order of spins or orbitals brings, so the crystal may be unstable against one.", "The hull is built from a list of measured and predicted phases of these elements, in the same method. Most of those were relaxed by a learned potential and then loosely by DFT, which in a few left the potential's cell as it was.", "The states at the Fermi level are averaged over about 0.1 eV.", "A label such as Si1 counts that element's sites, in the structure's order.", "The formation energy is relative to fcc Ca, hcp Mg and diamond Si.", "Our list of phases has no other structure of this formula, so none was compared."], "structure": {"cell": {"a": 4.436, "c": 8.668}, "sites": [["Ca", "1a", 0, 0, 0], ["Mg", "4i", 0, 0.5, 0.316], ["Si", "1b", 0, 0, 0.5], ["Si", "2h", 0.5, 0.5, 0.1374]], "relaxed_in": "r²SCAN", "before_relaxation": {"source": "a calculated one from the Alexandria database", "space_group": "P4/mmm", "cell": {"a": 4.453, "c": 8.688}, "sites": [["Ca", "1a", 0, 0, 0], ["Mg", "4i", 0, 0.5, 0.3159], ["Si", "1b", 0, 0, 0.5], ["Si", "2h", 0.5, 0.5, 0.1364]]}}, "values": {"formation_energy_eV_per_atom": -0.284, "energy_above_hull_meV_per_atom": 23, "cohesive_energy_eV_per_atom": 3.15, "band_gap_eV": 0.0, "states_at_fermi_level_per_eV_per_atom": 0.18, "unenhanced_sommerfeld_coefficient_mJ_per_K2_per_mol_of_atoms": 0.42, "density_g_per_cm3": 2.16, "volume_Å3_per_atom": 21.32, "magnetic_order": "none", "dimensions_of_bonding": 3, "is_polar": false, "nearest_neighbours_Å": {"Si–Si": 2.38, "Mg–Si": 2.7, "Ca–Si": 3.35}, "neighbours": {"Ca": "8 Si at 3.35 Å and 8 Mg at 3.52 Å", "Mg": "4 Si (2 at 2.70 and 2 at 2.73 Å), 5 Mg (4 at 3.14 and 1 at 3.19 Å) and 2 Ca at 3.52 Å", "Si1": "8 Mg at 2.73 Å [cube]", "Si2": "1 Si at 2.38 Å, 4 Mg at 2.70 Å and 4 Ca at 3.35 Å"}, "lowest_mixture_of_other_formulas": [{"formula": "Mg2Si", "space_group": "Fm-3m", "share_of_atoms": 0.625, "formation_energy_eV_per_atom": -0.204, "structure_is_from": "the Materials Project"}, {"formula": "CaMgSi", "space_group": "Pnma", "share_of_atoms": 0.25, "formation_energy_eV_per_atom": -0.503, "structure_is_from": "the Materials Project"}, {"formula": "CaSi2", "space_group": "R-3m", "share_of_atoms": 0.125, "formation_energy_eV_per_atom": -0.431, "structure_is_from": "the Materials Project"}], "energy_above_that_mixture_meV_per_atom": 23}, "notes_on_the_results": {"notes": ["The relaxed crystal is itself among the listed phases, one built by analogy with a form of BaMg₄Si₃.", "No moments survive from a start with parallel spins.", "It has no gap, as the valence and conduction bands overlap, by at least 0.55 eV."]}, "run_times": {"relaxation_and_ground_state": ["The learned potential PET-MAD, first guess at the structure, which DFT may not use (8 atoms): 10 s on 4 vCPUs (AMD EPYC).", "r²SCAN single point, 4 runs (8 atoms): from 7 s (192 k-points, light settings) to 12 s (512 k-points) on 4 vCPUs (AMD EPYC), summing to 35 s.", "r²SCAN relaxation (8 atoms, 216 k-points, 5 steps): 13 s on 4 vCPUs (AMD EPYC).", "r²SCAN single point with band energies, 2 runs (8 atoms, 294 k-points): 7 s (bands at 144 k-points) and 8 s (bands at 413 k-points) on 16 vCPUs (AMD EPYC).", "r²SCAN single point with band energies, 2 runs (8 atoms, 294 k-points): 7 s (bands at 17 k-points) and 7 s (bands at 10 k-points) on 4 vCPUs (AMD EPYC).", "Together these used 8.8 vCPU-minutes."]}}